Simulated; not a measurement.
{"formula": "YbFe2O4", "space_group": "R-3m", "property": "relaxed structure and ground state", "method": {"name": "PBEsol", "program": "dft", "in_general": "The crystal is relaxed with density functional theory in a plane-wave PAW code, using PBEsol, a GGA functional, with spin. DFT starts from a learned potential's guess (PET-MAD or PET-OMat) where that lies near the starting structure, and from the starting structure too where the guess goes far. A few collinear magnetic orders are tried wherever a moment survives, and the relaxation keeps the starting symmetry unless such an order lowers it. All this is at 0 K, for perfectly ordered crystals, without zero-point energy, spin–orbit coupling, a Hubbard U or long-range dispersion forces.", "caveats": ["PBEsol puts Yb's filled 4f levels too high, which narrows the gap of a compound of divalent Yb or closes it, and its volume can be 10% too small.", "The ground state's runs didn't search the filling of the open d or f shell, so a state of lower energy, perhaps with a gap, may have been missed."]}, "notes": ["PBEsol puts Yb's filled 4f levels too high, which narrows the gap of a compound of divalent Yb or closes it, and its volume can be 10% too small."], "values": {"volume_Å3_per_atom": 11.91, "density_g_per_cm3": 6.95, "formation_energy_eV_per_atom": -1.867, "band_gap_eV": 0.0, "magnetic_order": "ferrimagnetic", "net_spin_moment_μB_per_formula_unit": 0.41, "largest_atomic_spin_moment_μB": 3.23}, "structure": {"cell": {"a": 3.404, "c": 24.932}, "sites": [["Yb", "3a", 0, 0, 0], ["Fe", "6c", 0, 0, 0.2144], ["O", "6c", 0, 0, 0.1294], ["O", "6c", 0, 0, 0.2893]], "relaxed_in": "PBEsol", "starting_structure": "a measured one from the Crystallography Open Database", "before_relaxation": {"space_group": "R-3m", "cell": {"a": 3.455, "c": 25.054}, "sites": [["Yb", "3a", 0, 0, 0], ["Fe", "6c", 0, 0, 0.215], ["O", "6c", 0, 0, 0.1292], ["O", "6c", 0, 0, 0.2925]]}}, "measured": ["Measured at an unlisted temperature: a = 3.455 Å and c = 25.054 Å (Kato et al., Zeitschrift für Kristallographie, 1975; COD 9008251). The relaxed volume is 3.4% smaller. In the measured cell, the relaxed fractional coordinates put every atom within 0.08 Å of its measured place."], "notes_on_the_results": {"notes": ["Relaxed YbFe₂O₄: space group R-3m, 7 atoms in the primitive cell, 11.91 Å³ per atom, 6.95 g/cm³", "Neighbours: Yb has 6 O at 2.25 Å [YbO₆ octahedron, angles 82 to 98°]. Fe has 5 O (1 at 1.87, 3 at 1.98 and 1 at 2.12 Å) [FeO₅ trigonal bipyramid]. O1 has 4 Fe (3 at 1.98 and 1 at 2.12 Å). O2 has 1 Fe at 1.87 Å and 3 Yb at 2.25 Å. The shortest Fe–Fe distance is 3.09 Å, Yb–Yb 3.40 Å and Yb–Fe 3.56 Å.", "Formation energy: −1.867 eV per atom, from fcc Yb (space group Fm-3m), hcp Fe (space group P6_3/mmc, antiferromagnetic in PBEsol, unlike the real metal; PBEsol puts this form 37 meV per atom lower than bcc Fe) and O₂ molecules.", "Magnetism: undecided, since the runs disagree on how the lowest states rank. One has opposed spins and no net moment, and the results here are for another, which is ferrimagnetic, with a net moment of 0.41 μB per formula unit (μ₀M = 0.057 T). Spins are opposed in 1/3 of the Fe–Fe pairs at 3.09 Å and in 2/3 at 3.40 Å. The moments within atomic spheres, whose radii are about 0.4 of each atom's shortest bond and so grow with it, are Yb 0.39, Fe ±3.23, O1 ±0.10, O2 ±0.16 μB.", "This is the lowest state found from 17 collinear starts. On the structure relaxed from parallel spins, rougher runs with fewer k-points give the states these energies in meV per Fe, by the share of pairs that are opposed: 1/3 of Fe–Fe at 2.99 Å, 1/3 at 6.14 Å, 2/3 of Yb–Yb at 3.45 Å and half of Fe–Yb at 3.52 Å, −144; 1/3 of Fe–Fe at 2.99 Å, 2/3 at 6.14 Å, 2/3 of Yb–Yb at 3.45 Å and 1/3 of Fe–Yb at 3.52 Å, −143; 2/3 of Fe–Fe at 2.99 Å, 1/3 at 6.14 Å, 2/3 of Yb–Yb at 3.45 Å and half of Fe–Yb at 3.52 Å, −125; parallel, 0; all of Fe–Fe at 2.99 Å, none at 6.14 Å, none of Yb–Yb at 3.45 Å and all of Fe–Yb at 3.52 Å, +5.3. The order that ends lowest has 1/3 of Fe–Fe at 2.99 Å, 1/3 at 6.14 Å, none of Yb–Yb at 3.45 Å and half of Fe–Yb at 3.52 Å opposed. With each relaxed and with the full k-points, this state lies 171 meV per Fe below parallel spins. The list leaves out further states, from −120 up.", "This order strains the crystal by up to 0.5% and shifts atoms by up to 0.05 Å, which is averaged out in the structure above. Before that averaging, Fe has 5 O at 1.87 to 2.12 Å.", "Band gap (PBEsol): none, so it is a metal. The density of states at the Fermi level, averaged over about 0.1 eV, is 1.20 per eV per atom. Its spin polarisation is 37%, in favour of the minority spin. It isn't a half-metal: the majority spin has a gap of 0.17 eV, but the Fermi level lies 0.09 eV above it."]}, "run_times": {"this_calculation": ["PBEsol single point, 22 runs: from 2 s (7 atoms, 338 k-points, light settings) to 3.8 min (14 atoms, 169 k-points, spin-polarised, light settings) on 4 vCPUs, summing to 25 min.", "PBEsol single point, 3 runs (14 atoms, spin-polarised): from 44 s (196 k-points, light settings) to 67 s (588 k-points) on 16 vCPUs (AMD EPYC), summing to 2.6 min.", "PBEsol single point (14 atoms, 588 k-points, spin-polarised): 2.1 min on 32 vCPUs (AMD EPYC).", "PBEsol relaxation, 3 runs (spin-polarised): from 37 s (7 atoms, 578 k-points, 9 steps) to 17 min (14 atoms, 240 k-points, 12 steps) on 16 vCPUs (AMD EPYC), summing to 22 min.", "PBEsol relaxation, with its SCF unconverged (14 atoms, 240 k-points, spin-polarised): 58 s on 16 vCPUs (AMD EPYC).", "PBEsol single point with band energies, 4 runs (14 atoms, 588 k-points, spin-polarised): from 1.8 min to 9.0 min (both of those: bands at 30 k-points) on 32 vCPUs, summing to 22 min.", "Together these used 21 vCPU-hours."]}}